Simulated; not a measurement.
{"formula": "Li9V5Si2O16", "space_group": "P-1", "property": "relaxed structure and formation energy", "method": {"name": "r²SCAN+U (U = 1 eV on V)", "program": "dft", "known_error": "On oxides and halides with a U in our tests, it missed measured formation enthalpies by 0.03 eV per atom and volumes by 1% on average. Its competing phases and elements may have used any of our builds. Put on one zero, their energies agreed within 0.13 meV per atom in nine of ten, but about one magnetic run in fifty ended in another state."}, "notes": ["A learned potential took the relaxation's first steps, and DFT finished it. No distortion of lower symmetry was looked for, except any that an order of spins or orbitals brings, so the crystal may be unstable against one.", "The hull is built from a list of measured and predicted phases of these elements, in the same method. Most of those were relaxed by a learned potential and then loosely by DFT, which in a few left the potential's cell as it was.", "The energies of the metals with a U, and of O₂, F₂ and Cl₂, each have a shift that is fitted to measured formation enthalpies.", "A label such as Li1 counts that element's sites, in the structure's order.", "The formation energy is relative to bcc Li, V's fitted energy, diamond Si and O₂'s fitted energy.", "Its gap is called direct or indirect in the zone of the magnetic cell, which is twice as large as the crystal's primitive cell and folds its bands.", "In our tests on oxides, the gap in r²SCAN with a U missed measured ones by 0.5 eV on average, and was about as often too wide as too narrow.", "r²SCAN+U can choose the wrong magnetic order, or give one to a crystal that really has none."], "caution": "Some of these results are doubtful; see the notes after them.", "structure": {"cell": {"a": 5.005, "b": 5.03, "c": 11.115, "alpha": 80.54, "beta": 85.6, "gamma": 80.62}, "sites": [["Li", "1a", 0, 0, 0], ["Li", "2i", 0.2449, 0.1839, 0.3066], ["Li", "2i", 0.2445, 0.4244, 0.0598], ["Li", "2i", 0.2521, 0.9374, 0.5605], ["Li", "2i", 0.2666, 0.6844, 0.8246], ["V", "1g", 0, 0.5, 0.5], ["V", "2i", 0.0025, 0.2441, 0.7613], ["V", "2i", 0.504, 0.3756, 0.6295], ["Si", "2i", 0.496, 0.8771, 0.1167], ["O", "2i", 0.1296, 0.5774, 0.6556], ["O", "2i", 0.1245, 0.8276, 0.4005], ["O", "2i", 0.1621, 0.058, 0.1523], ["O", "2i", 0.1685, 0.3187, 0.9009], ["O", "2i", 0.3748, 0.2928, 0.4672], ["O", "2i", 0.3822, 0.5731, 0.2007], ["O", "2i", 0.393, 0.0462, 0.7406], ["O", "2i", 0.4001, 0.821, 0.9724]], "relaxed_in": "r²SCAN+U (U = 1 eV on V)", "before_relaxation": {"source": "a calculated one from the Materials Project", "space_group": "P-1", "cell": {"a": 5.105, "b": 5.115, "c": 11.318, "alpha": 80.9, "beta": 85.32, "gamma": 80.34}, "sites": [["Li", "1a", 0, 0, 0], ["Li", "2i", 0.2474, 0.1843, 0.3076], ["Li", "2i", 0.2471, 0.4272, 0.0595], ["Li", "2i", 0.2471, 0.9357, 0.5592], ["Li", "2i", 0.2588, 0.6838, 0.8235], ["V", "1g", 0, 0.5, 0.5], ["V", "2i", 0.0026, 0.2383, 0.7626], ["V", "2i", 0.4985, 0.3694, 0.6323], ["Si", "2i", 0.4963, 0.8802, 0.116], ["O", "2i", 0.1266, 0.574, 0.656], ["O", "2i", 0.1299, 0.8315, 0.3968], ["O", "2i", 0.1649, 0.0624, 0.1516], ["O", "2i", 0.17, 0.3165, 0.9014], ["O", "2i", 0.3727, 0.3012, 0.4672], ["O", "2i", 0.3833, 0.58, 0.2003], ["O", "2i", 0.3915, 0.0407, 0.7414], ["O", "2i", 0.401, 0.8213, 0.9727]]}}, "values": {"formation_energy_eV_per_atom": -2.558, "energy_above_hull_meV_per_atom": 46, "band_gap_eV": 1.3, "gap_is_direct": false, "least_direct_gap_eV": 1.34, "density_g_per_cm3": 3.84, "volume_Å3_per_atom": 8.5, "magnetic_order": "antiferromagnetic", "kind_of_order_is_decided_in_this_method": true, "net_moment_μB_per_formula_unit": 0.0, "dimensions_of_bonding": 3, "is_polar": false, "nearest_neighbours_Å": {"Si–O": 1.79, "V–O": 1.93, "Li–O": 2.01}, "neighbours": {"Li1": "6 O (2 at 2.01, 2 at 2.05 and 2 at 2.08 Å) [LiO₆ octahedron, angles 78 to 102°]", "Li2, Li4 and Li5": "6 O at 2.02 to 2.35 Å [LiO₆ octahedron, uneven bonds, angles 77 to 102°]", "Li3": "6 O (4 at 2.01 to 2.05 and 2 at 2.30 Å) [LiO₆ octahedron, uneven bonds, angles 74 to 99°]", "V1, V2 and V3": "6 O at 1.93 to 2.09 Å [VO₆ octahedron, angles 77 to 99°]", "Si": "6 O at 1.79 to 1.84 Å [SiO₆ octahedron, angles 83 to 94°]", "O1, O2 and O5": "3 V at 1.99 to 2.09 Å and 3 Li at 2.06 to 2.22 Å", "O3 and O4": "1 Si at 1.82 Å, 1 V at 1.93 Å and 4 Li (3 at 2.01 to 2.05 and 1 at 2.30 to 2.34 Å)", "O6": "1 Si at 1.81 Å, 3 Li (1 at 2.04, 1 at 2.05 and 1 at 2.29 Å) and 2 V at 2.04 and 2.08 Å", "O7": "1 Si at 1.84 Å, 2 V at 2.02 and 2.06 Å and 3 Li (1 at 2.07, 1 at 2.08 and 1 at 2.35 Å)", "O8": "2 Si at 1.79 and 1.80 Å (97° apart) and 4 Li (1 at 2.04, 2 at 2.08 and 1 at 2.30 Å)"}, "shortest_distances_of_other_pairs_Å": {"Si–Si": 2.68, "Li–Li": 2.73, "Li–V": 2.73, "Li–Si": 2.79, "V–Si": 2.85, "V–V": 2.88}, "lowest_mixture_of_other_formulas": [{"formula": "LiVO2", "space_group": "R-3m", "share_of_atoms": 0.625, "formation_energy_eV_per_atom": -2.481, "structure_is_from": "the Materials Project"}, {"formula": "Li2SiO3", "space_group": "Cmc2_1", "share_of_atoms": 0.375, "formation_energy_eV_per_atom": -2.808, "structure_is_from": "the Materials Project"}], "energy_above_that_mixture_meV_per_atom": 46}, "notes_on_the_results": {"notes": ["Through its 6 O, each Li shares edges with 6 to 8 Li, 1 to 6 V and 0 to 4 Si, and corners with 0 to 6 Li (Li–O–Li 166 to 168°), 0 to 5 V and 0 to 2 Si. Through its 6 O, V1 shares edges with 6 Li and 6 V, and corners with 6 Li. Through its 6 O, V2 shares edges with 7 Li, 3 V and 2 Si, and corners with 6 Li. Through its 6 O, V3 shares edges with 6 Li, 5 V and 1 Si, and corners with 6 Li. Through its 6 O, Si shares edges with 8 Li, 3 V and 1 Si, and corners with 6 Li.", "No other structure of this formula was found to lie lower.", "Occupations of the d shells' natural orbitals, out of 1 for each spin, with U = 1 eV on V: V1, majority 0.98, 0.93, 0.27, 0.25, 0.17 and minority 0.24, 0.22, 0.12, 0.10, 0.09; V2, majority 0.98, 0.96, 0.29, 0.23, 0.17 and minority 0.24, 0.21, 0.13, 0.08, 0.07; V3, majority 0.98, 0.97, 0.28, 0.24, 0.19 and minority 0.24, 0.20, 0.11, 0.09, 0.08.", "The electrons with a U may settle in several states, and this is the lowest that a search found in this cell."]}, "run_times": {"relaxation_and_ground_state": ["The learned potential PET-OMat, first guess at the structure, which DFT may not use (32 atoms): 10 s on 4 vCPUs (AMD EPYC).", "r²SCAN+U single point, 37 runs: from 8 s (32 atoms, 24 k-points, light settings) to 3.6 min (32 atoms, 160 k-points, spin-polarised) on 4 vCPUs, summing to 35 min.", "r²SCAN+U single point, 9 runs (spin-polarised, light settings): from 8 s (64 atoms, 12 k-points) to 22 s (64 atoms, 18 k-points) on 16 vCPUs, summing to 2.2 min.", "r²SCAN+U single point, 3 runs (64 atoms, spin-polarised): from 4 s (18 k-points, light settings) to 6 s (72 k-points) on one H100 GPU, summing to 14 s.", "r²SCAN+U search for the lowest filling of the orbitals, 2 runs (spin-polarised, light settings): 50 s (64 atoms, 6 k-points) and 10 min (32 atoms, 12 k-points) on 4 vCPUs (Intel Xeon 6975P-C).", "r²SCAN+U relaxation, 4 runs (spin-polarised): from 6 s (32 atoms, 40 k-points, 8 steps) to 8 s (64 atoms, 18 k-points, 8 steps) on one H100 GPU, summing to 28 s.", "r²SCAN+U single point with band energies (64 atoms, 72 k-points, bands at 81 k-points, spin-polarised): 91 s on 16 vCPUs (AMD EPYC 9R45).", "r²SCAN+U single point with band energies (64 atoms, 72 k-points, bands at 44 k-points, spin-polarised): 6 s on one H100 GPU.", "Together these used 4.1 vCPU-hours and 48 s of an H100."]}}